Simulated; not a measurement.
{"material": "amorphous Al₅₉Sr₂₉Hf₁₂ oxide", "nominal_atomic_percent": {"Al": 24.43, "Hf": 4.97, "O": 58.59, "Sr": 12.01}, "how_its_cells_were_made": "The learned potential PET-MAD-S 1.6 cooled 6 melts of about 100 atoms (starting temperature 3300 to 3800 K) at 73 to 83 K/ps, with its pressure corrected to DFT's, to 45% of their starting temperature, and then to 300 K in a few ps. VASP, in r²SCAN+rVV10 without spin, then relaxed each glass's atoms and volume at 0 K. Springs kept the hot anions from pairing. So fast a quench leaves more disorder than a real glass has, and the composition may really crystallise or unmix.", "cell": "Number 3 of 6. One cell's values scatter about the glass's.", "atoms_in_the_cell": {"Al": 24, "Hf": 5, "O": 58, "Sr": 12}, "structure": {"method": "A learned potential's quench, last relaxed in r²SCAN+rVV10 by our DFT code.", "cubic_cell_side_angstrom": 11.092, "positions_angstrom": {"Al": [[5.91, 1.41, 1.82], [3.96, 1.76, 0.33], [8.21, 4.3, 9.51], [5.48, 6.57, 7.39], [4.15, 8.28, 9.39], [5.03, 3.5, 3.12], [1.92, 10.15, 9.11], [4.32, 3.51, 6.25], [5.15, 9.76, 0.17], [10.2, 9.07, 8.37], [2.48, 5.34, 6.69], [2.0, 8.31, 3.53], [1.44, 3.38, 10.99], [2.75, 5.16, 2.17], [8.35, 0.56, 7.7], [2.79, 1.82, 8.51], [0.14, 3.8, 2.24], [7.87, 4.87, 7.09], [2.08, 9.16, 0.71], [7.12, 1.75, 10.5], [10.19, 8.78, 0.46], [9.74, 4.29, 4.82], [1.5, 3.12, 4.69], [0.4, 6.86, 1.87]], "Hf": [[7.85, 10.4, 2.28], [0.09, 7.51, 5.72], [3.24, 8.78, 6.14], [9.03, 7.42, 3.57], [11.03, 3.34, 7.76]], "O": [[10.06, 5.99, 4.9], [9.83, 3.53, 3.24], [3.68, 10.64, 6.08], [2.76, 2.39, 10.27], [7.18, 6.48, 7.0], [6.45, 9.0, 1.03], [0.02, 3.5, 5.64], [1.33, 9.16, 5.21], [4.16, 2.23, 2.08], [3.18, 0.21, 8.91], [2.52, 4.62, 0.5], [6.84, 4.18, 8.39], [2.0, 9.69, 2.37], [3.66, 8.64, 0.04], [0.55, 2.47, 1.16], [8.4, 2.93, 10.58], [7.55, 8.8, 3.52], [0.74, 7.98, 0.49], [1.52, 1.43, 4.29], [4.54, 0.17, 0.79], [7.65, 6.1, 3.28], [7.28, 0.77, 0.85], [2.11, 6.83, 5.94], [2.23, 6.84, 2.33], [5.13, 3.0, 4.82], [4.18, 2.58, 7.74], [4.4, 5.07, 2.73], [7.4, 0.79, 9.13], [6.17, 0.25, 3.13], [8.84, 9.94, 7.78], [9.72, 8.44, 9.93], [6.57, 2.98, 2.45], [8.25, 5.71, 10.49], [1.6, 4.13, 3.2], [1.36, 4.91, 7.93], [9.75, 1.66, 7.73], [0.19, 3.43, 9.79], [1.4, 10.4, 10.79], [5.45, 9.47, 9.54], [8.27, 3.96, 5.68], [3.68, 8.49, 4.16], [0.26, 7.65, 3.46], [9.61, 7.58, 1.62], [7.24, 0.46, 6.37], [1.35, 1.94, 7.61], [9.57, 8.56, 5.24], [4.34, 5.22, 6.98], [9.06, 0.24, 3.5], [10.78, 7.6, 7.64], [5.06, 8.12, 6.72], [10.97, 5.27, 1.33], [5.49, 2.4, 10.8], [9.37, 4.66, 8.14], [2.75, 8.68, 8.41], [5.03, 6.77, 9.13], [0.38, 10.28, 8.32], [2.7, 3.89, 5.69], [9.63, 10.32, 0.99]], "Sr": [[3.68, 0.13, 3.76], [7.55, 1.9, 4.54], [4.62, 4.37, 9.56], [5.3, 0.21, 7.81], [5.57, 7.38, 2.88], [0.31, 0.24, 6.12], [10.9, 6.12, 9.66], [10.29, 1.04, 10.24], [0.16, 0.38, 2.53], [8.25, 4.56, 1.56], [7.38, 9.13, 5.96], [7.37, 7.86, 10.0]]}}, "density": {"method": "The volume that VASP's r²SCAN+rVV10 gave after the learned potential's quench.", "known_error": "It was 4% from the measured density (root mean square) in 45 oxide glasses and dense films.", "g_per_cm3": 4.28}, "thermal_conductivity": {"method": "Calculated by the harmonic theory of Allen and Feldman, in r²SCAN+rVV10 without spin, by our plane-wave PAW DFT code. That relaxed the cell's atoms again at its volume, to 0.003 eV/Å, and found its force constants by perturbation theory, at 500 eV and Γ. They were interpolated to 4×4×4 wavevectors, with the long-ranged forces of the Born charges. A mode's diffusivity sums its couplings to the others by the heat flux, and we gave that sum's delta function a Gaussian's standard deviation of 1.2 meV, which is four spacings of the lower half of the modes. The modes have Bose–Einstein statistics, and the structure is frozen at every temperature. Anharmonicity, the long free paths of sound waves, any electrons' heat and a film's interfaces are left out.", "known_error": "It usually reads low, and it failed its check on films. For about 55 bulk oxide glasses at room temperature, it gave a median 0.8 of the measured value, and 0.65 to 1.1 for eight in ten. About a quarter of those were measured as diffusivities, which we multiplied by our own heat capacities. For 19 oxide and nitride films the median was 0.8 too, but that range was 0.5 to 1.6, and it predicted the changes between one laboratory's films no better than assuming none. In–Zn and In–Ga–Zn oxides read 0.45 to 0.75, and no oxide of Hf or Zr could be checked. Other temperatures are nearly unchecked, and the cold values can be much lower still, as Si₃N₄'s was at 100 K.", "at_300_k_w_per_m_k": 0.758, "along_x_y_and_z_at_300_k_w_per_m_k": [0.711, 0.734, 0.829], "by_temperature_w_per_m_k": {"100 K": 0.385, "150 K": 0.53, "200 K": 0.632, "250 K": 0.705, "300 K": 0.758, "400 K": 0.826, "500 K": 0.865, "600 K": 0.889}}, "dielectric_response": {"method": "Perturbation theory in r²SCAN+rVV10 by our DFT code, on a shifted 2×2×2 mesh, with the ions' part from the harmonic modes at Γ. One soft mode can dominate that part in a cell.", "known_error": "These weren't themselves checked against measurements. In 356 oxide cells both constants were a median 2% above those of a method in VASP, whose static constant erred by about 25% against measured oxides. That one was 1.6 to 1.8 times too high for five of nine films with much La or Zr, and only 0.4 to 0.6 of the four highest measured constants, those of Nb₂O₅, SrTa₂O₆, LaLuO₃ and a bismuth borate.", "electronic_dielectric_constant": 2.95, "static_dielectric_constant": 10.1, "mean_born_charges_e": {"Al": 2.59, "Hf": 4.33, "O": -1.95, "Sr": 2.46}}, "run_times": ["r²SCAN+rVV10 relaxation, perturbation theory with a field and Allen–Feldman sums in our DFT code (99 atoms): 477 s on 16 vCPUs (AMD EPYC)."]}